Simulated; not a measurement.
{"formula": "KZnPO4", "space_group": "Pna2_1", "property": "electronic permittivity and Born charges", "method": {"name": "HSE06 perturbation theory, with the ions held, on the structure from r²SCAN", "program": "dft", "known_error": "In our tests of HSE06 on 19 crystals without moments, the electronic permittivity was typically 2% from the measured one, and at worst 35% too low."}, "notes": ["The indices and the reflectance, at normal incidence, hold well below the gap and above the vibrations, and the polarisability is by Clausius and Mossotti's relation. A single permittivity is a mean over directions, and the single index and the reflectance follow from the mean electronic permittivity. The principal indices are listed lowest first, and the birefringence is their spread.", "Tensors have x along a and y in the plane of a and b, and a Born tensor is that of the atom at its site's listed position, with a row for each direction of the field. An element's sites are numbered in the structure's order.", "The remaining notes are on the crystal's structure and ground state.", "A real form can lie above another if it is made at high pressure or temperature. DFT can also misrank two forms, as r²SCAN puts rutile above anatase, and hcp Co above bcc.", "The gap in r²SCAN is typically 20 to 30% too narrow, by our tests."], "caution": "Some of these results are doubtful; see the notes after them.", "structure": {"cell": {"a": 8.513, "b": 8.991, "c": 5.305}, "sites": [["K", "4a", 0.0029, 0.236, 0], ["Zn", "4a", 0.1965, 0.5845, 0.0092], ["P", "4a", 0.2087, 0.4238, 0.506], ["O", "4a", 0.0303, 0.4214, 0.48], ["O", "4a", 0.2178, 0.9366, 0.7398], ["O", "4a", 0.235, 0.7815, 0.1404], ["O", "4a", 0.2375, 0.0592, 0.1637]], "relaxed_in": "r²SCAN", "starting_structure": "a calculated one from the Materials Project"}, "values": {"electronic_permittivity": 2.42, "refractive_index": 1.55, "principal_refractive_indices": [1.535, 1.559, 1.569], "birefringence": 0.034, "reflectance_below_the_gap": 0.047, "electronic_polarisability_Å3_per_formula_unit": 7.77, "electronic_permittivity_tensor": [[2.36, 0, 0], [0, 2.43, 0], [0, 0, 2.46]], "born_charges_e": [{"site": "K", "mean": 1.21, "tensor": [[1.27, -0.02, 0], [-0.02, 1.18, -0.02], [0, -0.03, 1.17]]}, {"site": "Zn", "mean": 2.08, "tensor": [[1.93, 0.21, 0.1], [0, 2.12, 0.15], [0.06, -0.18, 2.2]]}, {"site": "P", "mean": 3.35, "tensor": [[3.23, -0.29, 0.27], [-0.03, 3.38, -0.41], [-0.01, 0.34, 3.45]]}, {"site": "O1", "mean": -1.65, "tensor": [[-2.68, -0.01, -0.09], [0, -1.1, 0.05], [-0.06, -0.05, -1.18]]}, {"site": "O2", "mean": -1.65, "tensor": [[-1.28, -0.13, -0.23], [-0.05, -1.34, 0.39], [-0.31, 0.26, -2.34]]}, {"site": "O3", "mean": -1.68, "tensor": [[-1.25, -0.69, 0.19], [-0.47, -2.43, 0.38], [0.11, 0.24, -1.37]]}, {"site": "O4", "mean": -1.66, "tensor": [[-1.22, 0.21, 0.04], [0.24, -1.81, -0.52], [0.1, -0.66, -1.94]]}]}, "ground_state": {"method": "r²SCAN", "program": "dft", "energy_above_hull_meV_per_atom": 10, "magnetic_order": "none"}, "notes_on_the_results": {"notes": ["The structure's stability wasn't tested in HSE06. In r²SCAN a vibration at Γ is imaginary, at 41i cm⁻¹.", "The remaining notes are on the crystal's structure and ground state.", "The crystal lies 10 meV per atom above another structure of this formula, one from the Materials Project in space group P6_3."]}, "run_times": {"this_property": ["HSE06 single point (28 atoms, 12 k-points): 32 s on 16 vCPUs (AMD EPYC).", "HSE06 DFPT permittivity and Born charges with their ground state (28 atoms, 12 k-points, further k-points of its own for the field's response): 2.1 min on 16 vCPUs (AMD EPYC).", "Together these used 43 vCPU-minutes."]}}